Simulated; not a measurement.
{"formula": "Y2MnPdO6", "space_group": "P2_1/c", "property": "electric field gradients and quadrupole couplings", "method": {"name": "r²SCAN+U (U = 1.7 eV on Mn)", "program": "dft", "known_error": "In our tests on 74 crystals, none a known magnet or with a U, 83 quadrupole couplings lay typically 10% from the measured ones, but small ones can be far off, and in four salts with nearly degenerate d orbitals Fe's Mössbauer splittings were mostly 1.6 to 3 times too large."}, "notes": ["The gradients are for atoms at rest. Vzz is the tensor's principal value of largest size. A coupling is the size of eQVzz/h, for the isotope's tabulated quadrupole moment Q (Stone, IAEA, INDC(NDS)-0833, 2021). A site's number counts its element's sites in the structure's order.", "The gradients are those of the magnetic state, whose order, uneven filling of the orbitals or slight distortion can give a site a gradient or an asymmetry that the structure's symmetry forbids. Where it makes a site's atoms differ, the largest is given. An NQR line leaves out the hyperfine field of that order, which would split it.", "The remaining notes are on the crystal's structure and ground state.", "r²SCAN+U can choose the wrong magnetic order, or give one to a crystal that really has none."], "caution": "The crystal's structure or ground state is in some doubt; see the notes after the results.", "values": {"sites": {"Y": {"Vzz_1e21_V_per_m2": -8.31, "asymmetry": 0.62}, "Mn": {"Vzz_1e21_V_per_m2": 1.25, "asymmetry": 0.44, "Vzz_axis": "at 80° to its shortest bond (to O)", "isotope": "55Mn", "quadrupole_coupling_size_MHz": 9.95, "highest_NQR_line_MHz": 2.88}, "Pd": {"Vzz_1e21_V_per_m2": null}, "O1": {"Vzz_1e21_V_per_m2": 8.47, "asymmetry": 0.29, "isotope": "17O", "quadrupole_coupling_size_MHz": 5.24, "highest_NQR_line_MHz": 1.55}, "O2": {"Vzz_1e21_V_per_m2": 8.98, "asymmetry": 0.09, "isotope": "17O", "quadrupole_coupling_size_MHz": 5.56, "highest_NQR_line_MHz": 1.66}, "O3": {"Vzz_1e21_V_per_m2": 8.77, "asymmetry": 0.13, "isotope": "17O", "quadrupole_coupling_size_MHz": 5.43, "highest_NQR_line_MHz": 1.62}}}, "structure": {"cell": {"a": 5.297, "b": 5.715, "c": 9.183, "beta": 123.89}, "sites": [["Y", "4e", 0.2756, 0.076, 0.7522], ["Mn", "2a", 0, 0, 0], ["Pd", "2d", 0.5, 0, 0.5], ["O", "4e", 0.1102, 0.0508, 0.2352], ["O", "4e", 0.2363, 0.7121, 0.0675], ["O", "4e", 0.3526, 0.1756, 0.0548]], "relaxed_in": "r²SCAN+U (U = 1.7 eV on Mn)", "starting_structure": "a calculated one from the Open Quantum Materials Database"}, "ground_state": {"method": "r²SCAN+U", "program": "dft", "energy_above_hull_meV_per_atom": 80, "magnetic_order": "ferromagnetic", "kind_of_order_is_decided_in_this_method": false}, "notes_on_the_results": {"notes": ["In 10²¹ V/m², Vzz comes out as −2.52 (asymmetry 0.46) at Pd. That isn't given as a value, since it's what is left of large parts that cancel, on which our codes have disagreed.", "By Löwdin's projections, Mn's d orbitals hold 5.00 electrons, and dxy + dx²−y² − (dxz + dyz)/2 − dz² is +0.01, with z along the axis of Vzz. These counts move charge from anions to cations, so they compare only between sites with like neighbours, and to about 0.03 electron. A positive imbalance makes Vzz more positive, but uneven p orbitals, which aren't counted, often outweigh it.", "The remaining notes are on the crystal's structure and ground state.", "The magnetic order is undecided, since the lowest states are too close to rank with confidence.", "The crystal has moments on Pd, which has no U, and in our tests on such compounds the gap in r²SCAN+U was typically a third of HSE06's."]}, "run_times": {"this_property": ["r²SCAN+U single point with electric field gradients (20 atoms, 168 k-points, spin-polarised): 40 s on 16 vCPUs (AMD EPYC).", "r²SCAN+U single point (20 atoms, 168 k-points, spin-polarised): 48 s on 16 vCPUs (AMD EPYC).", "Together these used 23 vCPU-minutes."]}}